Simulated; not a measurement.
{"series": "A free film of rutile (P4₂/mnm) SnO2 with (110) faces, 4 layers of cations thick, in a 2×1 cell, at its crystal's own lattice, with n × (O replaced by 2 F) on each face of the cell", "what_changes": "the number n", "about": "These values are gathered from the members' own records, and the series may have further members that aren't given here. A pair of members is compared in the methods that have both. The methods disagree on it if two put it in opposite orders, each by more than any stated margin, and it's otherwise too close to tell if one is within that margin. Signs are counted likewise. A percentage is null where the mean size is within the margin. Agreement between methods doesn't show that they're right.", "quantities": [{"quantity": "the mean surface energy of its two faces, against free HF and H2O at 0 K, in J/m²", "methods_and_checks": ["Single points, in VASP unless another code is named, on r²SCAN+rVV10 structures that the learned potential PET-MAD searched, at 0 K with static nuclei. One-shot HSE06 is HSE06's energy and levels on r²SCAN+rVV10's orbitals, without self-consistency. It hasn't been checked against measurements. A search with twice the effort, from another seed, found a lower form, by over 0.02 J/m², in 3 of 34 films with an ending or moved ions that keep their phase. The largest gain was 0.09 J/m², or 8% of their mean surface energy. The records give the forms so found, but a film with no such start may have missed as much."], "members": [{"member": "n = 1", "r²SCAN+rVV10": 0.693, "r²SCAN": 0.51, "PBEsol": 0.462, "LDA": 0.575, "one-shot HSE06": 0.481}, {"member": "n = 2", "r²SCAN+rVV10": 0.054, "r²SCAN": -0.096, "PBEsol": -0.038, "LDA": -0.023, "one-shot HSE06": -0.05}], "agreement": {"margin": 0.02, "all methods": {"on_each_member's_sign": {"agree": 1, "disagree": 1}, "on_each_pair's_order": {"agree": 1, "disagree": 0}}, "r²SCAN against r²SCAN+rVV10": {"on_each_member's_sign": {"agree": 1, "disagree": 1}, "on_each_pair's_order": {"agree": 1, "disagree": 0}, "mean_difference": -0.166, "mean_absolute_difference_as_percent_of_the_mean_size": 44.6, "mean_absolute_difference_in_changes_between_members_as_percent_of_their_mean_size": 5.2}, "PBEsol against r²SCAN+rVV10": {"on_each_member's_sign": {"agree": 1, "disagree": 1}, "on_each_pair's_order": {"agree": 1, "disagree": 0}, "mean_difference": -0.161, "mean_absolute_difference_as_percent_of_the_mean_size": 43.2, "mean_absolute_difference_in_changes_between_members_as_percent_of_their_mean_size": 21.8}, "LDA against r²SCAN+rVV10": {"on_each_member's_sign": {"agree": 1, "disagree": 1}, "on_each_pair's_order": {"agree": 1, "disagree": 0}, "mean_difference": -0.0975, "mean_absolute_difference_as_percent_of_the_mean_size": 26.1, "mean_absolute_difference_in_changes_between_members_as_percent_of_their_mean_size": 6.4}, "one-shot HSE06 against r²SCAN+rVV10": {"on_each_member's_sign": {"agree": 1, "disagree": 1}, "on_each_pair's_order": {"agree": 1, "disagree": 0}, "mean_difference": -0.158, "mean_absolute_difference_as_percent_of_the_mean_size": 42.3, "mean_absolute_difference_in_changes_between_members_as_percent_of_their_mean_size": 16.9}}}, {"quantity": "the film's energy over the compound's usual crystal, against free HF and H2O at 0 K, in meV per cation", "methods_and_checks": ["Single points, in VASP unless another code is named, on r²SCAN+rVV10 structures that the learned potential PET-MAD searched, at 0 K with static nuclei. One-shot HSE06 is HSE06's energy and levels on r²SCAN+rVV10's orbitals, without self-consistency. It hasn't been checked against measurements. A search with twice the effort, from another seed, found a lower form, by over 0.02 J/m², in 3 of 34 films with an ending or moved ions that keep their phase. The largest gain was 0.09 J/m², or 8% of their mean surface energy. The records give the forms so found, but a film with no such start may have missed as much."], "members": [{"member": "n = 1", "r²SCAN+rVV10": 232.4, "r²SCAN": 171.1, "PBEsol": 154.9, "LDA": 192.7, "one-shot HSE06": 161.2}, {"member": "n = 2", "r²SCAN+rVV10": 18.0, "r²SCAN": -32.1, "PBEsol": -12.7, "LDA": -7.8, "one-shot HSE06": -16.9}], "agreement": {"margin": 3.0, "all methods": {"on_each_member's_sign": {"agree": 1, "disagree": 1}, "on_each_pair's_order": {"agree": 1, "disagree": 0}}, "r²SCAN against r²SCAN+rVV10": {"on_each_member's_sign": {"agree": 1, "disagree": 1}, "on_each_pair's_order": {"agree": 1, "disagree": 0}, "mean_difference": -55.7, "mean_absolute_difference_as_percent_of_the_mean_size": 44.5, "mean_absolute_difference_in_changes_between_members_as_percent_of_their_mean_size": 5.2}, "PBEsol against r²SCAN+rVV10": {"on_each_member's_sign": {"agree": 1, "disagree": 1}, "on_each_pair's_order": {"agree": 1, "disagree": 0}, "mean_difference": -54.1, "mean_absolute_difference_as_percent_of_the_mean_size": 43.2, "mean_absolute_difference_in_changes_between_members_as_percent_of_their_mean_size": 21.8}, "LDA against r²SCAN+rVV10": {"on_each_member's_sign": {"agree": 1, "disagree": 1}, "on_each_pair's_order": {"agree": 1, "disagree": 0}, "mean_difference": -32.8, "mean_absolute_difference_as_percent_of_the_mean_size": 26.2, "mean_absolute_difference_in_changes_between_members_as_percent_of_their_mean_size": 6.5}, "one-shot HSE06 against r²SCAN+rVV10": {"on_each_member's_sign": {"agree": 1, "disagree": 1}, "on_each_pair's_order": {"agree": 1, "disagree": 0}, "mean_difference": -53.1, "mean_absolute_difference_as_percent_of_the_mean_size": 42.4, "mean_absolute_difference_in_changes_between_members_as_percent_of_their_mean_size": 16.9}}}, {"quantity": "the film's gap, in eV", "methods_and_checks": ["Single points, in VASP unless another code is named, on r²SCAN+rVV10 structures that the learned potential PET-MAD searched, at 0 K with static nuclei. One-shot HSE06 is HSE06's energy and levels on r²SCAN+rVV10's orbitals, without self-consistency. The crystals' ionisation energies in HSE06, one-shot or self-consistent, against 9 from photoemission on oxides and GaN: 7% off on average (our mark is 10%), and 3 are too large in size; the changes between them are 71% off (mark 50%), and 24 of 27 go the right way. This missed our marks. A search with twice the effort, from another seed, found a lower form, by over 0.02 J/m², in 3 of 34 films with an ending or moved ions that keep their phase. The largest gain was 0.09 J/m², or 8% of their mean surface energy. The records give the forms so found, but a film with no such start may have missed as much. One-shot gaps are wider than self-consistent ones by 10% in TiO2, 32% in CeO2, and within 5% of them in our other compounds that had both."], "members": [{"member": "n = 1", "r²SCAN+rVV10": 1.64, "one-shot HSE06": 2.7}, {"member": "n = 2", "r²SCAN+rVV10": 2.12, "one-shot HSE06": 3.23}], "agreement": {"margin": 0.05, "one-shot HSE06 against r²SCAN+rVV10": {"on_each_member's_sign": {"agree": 2, "disagree": 0}, "on_each_pair's_order": {"agree": 1, "disagree": 0}, "mean_difference": 1.08, "mean_absolute_difference_as_percent_of_the_mean_size": 57.7, "mean_absolute_difference_in_changes_between_members_as_percent_of_their_mean_size": 10.4}}}, {"quantity": "the crystal's ionisation energy through the film's faces, as their mean, in eV", "methods_and_checks": ["Single points, in VASP unless another code is named, on r²SCAN+rVV10 structures that the learned potential PET-MAD searched, at 0 K with static nuclei. One-shot HSE06 is HSE06's energy and levels on r²SCAN+rVV10's orbitals, without self-consistency. The crystals' ionisation energies in HSE06, one-shot or self-consistent, against 9 from photoemission on oxides and GaN: 7% off on average (our mark is 10%), and 3 are too large in size; the changes between them are 71% off (mark 50%), and 24 of 27 go the right way. This missed our marks. A search with twice the effort, from another seed, found a lower form, by over 0.02 J/m², in 3 of 34 films with an ending or moved ions that keep their phase. The largest gain was 0.09 J/m², or 8% of their mean surface energy. The records give the forms so found, but a film with no such start may have missed as much. One-shot gaps are wider than self-consistent ones by 10% in TiO2, 32% in CeO2, and within 5% of them in our other compounds that had both."], "members": [{"member": "n = 1", "r²SCAN+rVV10": 9.12, "one-shot HSE06": 9.99}, {"member": "n = 2", "r²SCAN+rVV10": 9.88, "one-shot HSE06": 10.75}], "agreement": {"margin": 0.05, "one-shot HSE06 against r²SCAN+rVV10": {"on_each_member's_sign": {"agree": 2, "disagree": 0}, "on_each_pair's_order": {"agree": 1, "disagree": 0}, "mean_difference": 0.87, "mean_absolute_difference_as_percent_of_the_mean_size": 9.2, "mean_absolute_difference_in_changes_between_members_as_percent_of_their_mean_size": 0.0}}}, {"quantity": "the energy of the change from the bare film, against free HF and H2O at 0 K, in eV for each (O replaced by 2 F)", "methods_and_checks": ["Single points, in VASP unless another code is named, on r²SCAN+rVV10 structures that the learned potential PET-MAD searched, at 0 K with static nuclei. One-shot HSE06 is HSE06's energy and levels on r²SCAN+rVV10's orbitals, without self-consistency. It hasn't been checked against measurements. A search with twice the effort, from another seed, found a lower form, by over 0.02 J/m², in 3 of 34 films with an ending or moved ions that keep their phase. The largest gain was 0.09 J/m², or 8% of their mean surface energy. The records give the forms so found, but a film with no such start may have missed as much."], "members": [{"member": "n = 1", "r²SCAN+rVV10": -2.207, "r²SCAN": -2.129, "PBEsol": -1.81, "LDA": -2.07, "one-shot HSE06": -1.971}, {"member": "n = 2", "r²SCAN+rVV10": -1.961, "r²SCAN": -1.877, "PBEsol": -1.575, "LDA": -1.837, "one-shot HSE06": -1.698}], "agreement": {"margin": 0.03, "all methods": {"on_each_member's_sign": {"agree": 2, "disagree": 0}, "on_each_pair's_order": {"agree": 1, "disagree": 0}}, "r²SCAN against r²SCAN+rVV10": {"on_each_member's_sign": {"agree": 2, "disagree": 0}, "on_each_pair's_order": {"agree": 1, "disagree": 0}, "mean_difference": 0.081, "mean_absolute_difference_as_percent_of_the_mean_size": 3.9, "mean_absolute_difference_in_changes_between_members_as_percent_of_their_mean_size": 2.4}, "PBEsol against r²SCAN+rVV10": {"on_each_member's_sign": {"agree": 2, "disagree": 0}, "on_each_pair's_order": {"agree": 1, "disagree": 0}, "mean_difference": 0.391, "mean_absolute_difference_as_percent_of_the_mean_size": 18.8, "mean_absolute_difference_in_changes_between_members_as_percent_of_their_mean_size": 4.5}, "LDA against r²SCAN+rVV10": {"on_each_member's_sign": {"agree": 2, "disagree": 0}, "on_each_pair's_order": {"agree": 1, "disagree": 0}, "mean_difference": 0.131, "mean_absolute_difference_as_percent_of_the_mean_size": 6.3, "mean_absolute_difference_in_changes_between_members_as_percent_of_their_mean_size": 5.3}, "one-shot HSE06 against r²SCAN+rVV10": {"on_each_member's_sign": {"agree": 2, "disagree": 0}, "on_each_pair's_order": {"agree": 1, "disagree": 0}, "mean_difference": 0.249, "mean_absolute_difference_as_percent_of_the_mean_size": 12.0, "mean_absolute_difference_in_changes_between_members_as_percent_of_their_mean_size": 11.0}}}, {"quantity": "the mean surface stress, in N/m", "methods_and_checks": ["Single points, in VASP unless another code is named, on r²SCAN+rVV10 structures that the learned potential PET-MAD searched, at 0 K with static nuclei. One-shot HSE06 is HSE06's energy and levels on r²SCAN+rVV10's orbitals, without self-consistency. It hasn't been checked against measurements. A search with twice the effort, from another seed, found a lower form, by over 0.02 J/m², in 3 of 34 films with an ending or moved ions that keep their phase. The largest gain was 0.09 J/m², or 8% of their mean surface energy. The records give the forms so found, but a film with no such start may have missed as much."], "members": [{"member": "n = 1", "r²SCAN+rVV10": 0.75}, {"member": "n = 2", "r²SCAN+rVV10": 0.54}]}]}